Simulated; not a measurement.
{"formula": "CaBi2Se4", "space_group": "R-3m", "property": "orbital make-up of the electronic states", "method": {"name": "r²SCAN+rVV10, with Löwdin's projections of the states", "program": "our DFT code", "known_error": "In our tests on 61 crystals, our DFT code and VASP agreed within 0.05 eV on a centre and 1 point on a share nine times in ten, but another choice of orbitals often changes a share by 10 to 60% of itself, and typically moves a centre by 0.1 eV, or by 0.3 for an early metal's d and 0.7 for a metal's p."}, "notes": ["Our DFT code projects the states on free atoms' orbitals, made orthogonal by Löwdin's method, and our own script averages over energy, so counts and shares are approximate.", "A shell's centre is the mean energy of the middle 80% of its filled states, over all its element's atoms, and its marks are the means around their 10% and 90% points. Its count includes its share of the bonds, so a formally empty shell has one too.", "Energies are from the valence-band top, and states are counted down to −17 eV. A shell may have gaps between its marks, so its centre is a mean and needn't be a level. Weight in a distant band can pull a mark far out, and the centre too.", "The shares of the highest filled and the lowest empty state are means over any states that are degenerate with them. Those within 0.3 eV can differ, since a flatter band nearby can outweigh that state.", "The rest of the states lies in shells that aren't named, such as most elements' outer s, or in no orbital, as between the atoms. Most metals' empty p shells aren't projected on, so their neighbours' counts and shares take in part of that weight.", "The empty d shell of Ca is projected on for the shares, and not for the counts.", "The d shell of Ca is wide enough to take in part of the neighbours' states, so its weight in the filled states can be too high.", "These states are calculated without spin–orbit coupling, which would split Bi 6p and Se 4p, and could mix or swap the make-up of the band edges.", "The remaining notes are on the crystal's structure and ground state.", "The ground state's two gaps alone don't show whether spin–orbit coupling has inverted the bands.", "Without spin–orbit coupling, the gap in r²SCAN+rVV10 of a compound of Pb, Bi or Po can be far wider than the real one, as it is in PbTe and Bi₂Te₃.", "With spin–orbit coupling a gap in r²SCAN+rVV10 is usually too narrow, unless the bands are inverted, so it needn't be nearer the real one than the gap without."], "structure": {"cell": {"a": 4.159, "c": 39.674}, "sites": [["Ca", "3a", 0, 0, 0], ["Bi", "6c", 0, 0, 0.4257], ["Se", "6c", 0, 0, 0.131], ["Se", "6c", 0, 0, 0.2906]], "relaxed_in": "r²SCAN+rVV10", "starting_structure": "a calculated one from the Alexandria database"}, "values": {"filled_shells": {"Bi 6s": {"electrons_per_atom": 2.0, "centre_eV": -10.39, "lower_mark_eV": -13.6, "upper_mark_eV": -3.8}, "Bi 6p": {"electrons_per_atom": 2.3, "centre_eV": null, "lower_mark_eV": null, "upper_mark_eV": -2.0}, "Se 4p": {"electrons_per_atom": 4.8, "centre_eV": -2.3, "lower_mark_eV": -4.4, "upper_mark_eV": -0.9}}, "shares_within_0.3_eV_of_the_valence_band_top_percent": {"Se 4p": 81, "Bi 6s": 10, "Bi 6p": 4, "Ca 3d": 1, "the rest": 3}, "shares_within_0.3_eV_of_the_conduction_band_bottom_percent": {"Bi 6p": 64, "Se 4p": 11, "Ca 3d": 1, "the rest": 24}, "shares_of_the_highest_filled_state_percent": {"Se 4p": 85, "Bi 6s": 11, "the rest": 3}, "shares_of_the_lowest_empty_state_percent": {"Bi 6p": 67, "Se 4p": 3, "the rest": 30}}, "ground_state": {"method": "r²SCAN+rVV10", "program": "our DFT code", "energy_above_hull_meV_per_atom": 19, "magnetic_order": "none"}, "notes_on_the_results": {"notes": ["Part of Bi 6p lies far down, among the s bands, which pull its lower mark down to −10.7 eV, and can pull its centre too, which comes out at −4.00 eV, so neither is given as a value."]}, "run_times": {"this_property": ["Our DFT code, r²SCAN+rVV10 single point with density of states, 2 runs (7 atoms, 7×7×7 k-mesh, 16×16×16 k-mesh for the density of states): 25 to 26 s each on 16 vCPUs (AMD EPYC).", "Of these, the runs added for the analysis of the shells (methods run: r²SCAN+rVV10) used 6.9 vCPU-minutes.", "Of these, the runs added for the analysis of the band edges (methods run: r²SCAN+rVV10) used 6.7 vCPU-minutes.", "A calculation may also rest on runs that weren't added for it."]}}